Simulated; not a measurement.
{"step": "HCOOH* → HCO* + OH*", "covered_by": "O*, 12 in the cell, or 10.7 a nm²", "face": "Mo(110)", "about": "Part of a network of reactions for the thermal atomic layer deposition of Mo on itself. The slab was cut from the crystal at rev-vdW-DF2's lattice (a = 3.149 Å), and is 6.7 Å thick, with its lowest 50% of atoms held. In rev-vdW-DF2's tests of this slab with Cl, CO and an adatom, a finer k-mesh than the energies' moved an energy of adsorption by up to 0.03 eV (1.5%), a wider cell (where the site was the same) by 0.02 eV (0.8%), and more held layers by 0.02 eV (0.9%), where the percentages are of those energies' mean size. ", "method": "Plane-wave PAW DFT in our DFT code. rev-vdW-DF2 made the structures and vibrations, from starts that learned potentials proposed, and r²SCAN+rVV10, optB88-vdW and RPBE are single points on those structures. optB88-vdW is close kin to rev-vdW-DF2, so their agreement shows little. RPBE has no dispersion, so it binds large fragments too weakly, to the slab and to each other. A star marks what is adsorbed. Energies are electronic, with no zero-point energy unless they say so. PET-MAD ran with D3 dispersion. The slab is Mo64, with its lowest 32 atoms held, in a cell of 1.12 nm² by 22.5 Å, with a dipole correction. Its k-mesh is 2×2 shifted for structures and 3×3 for energies, which are extrapolated from a Gaussian smearing of 0.2 eV. Each energy had a search for lower electronic states. rev-vdW-DF2's also tested for a magnet, and the other methods have spin only where it found one. In a bond or a structure the slab's atoms are marked (s) and the layer's (l), and z is from the slab's highest atom under the layer alone. Atoms count as bonded within 1.22 times the sum of their covalent radii plus 0.1 Å, and hollows of different stacking aren't told apart. Wavenumbers are with the slab held still, so by the reduced mass the stretch of a bond to one of its atoms is too low, by up to about half where that atom is much the lighter. The layer is held still too, so the stretch of a heavy atom's bond to one of its light atoms can be several times too low. The layer's copies are spectators, and whatever the equation names is added to them. Every structure has that same count, which stay whole on the slab but are arranged anew, and its energy is taken against the layer alone, as its own search arranged it, which needn't be the lowest way. What is added can squeeze the spectators into the rest of a small cell, which can cost more than on a wide face at this coverage. Only a metal atom that is added, bare or in a complex, may bond to spectators, and not if one of its ligands is their like. Any other bond to one counts as another species, and so as another step. Whether such a layer would form, or last at a process's temperature, isn't tested here. Each reactant and product is at its lowest found, in a cell of its own with the whole layer.", "the_layer_alone_in_rev-vdW-DF2": {"copies_by_their_bonds": {"O to 3 Mo": 11, "O to 4 Mo": 1}}, "search": "The learned potential PET-MAD began 18 scans and 40 guesses with the bonds half made, tried tops in 112 further arrangements of the spectators, and refined the lowest. Another search began from a low pose of HCOOH* that DFT had relaxed, and DFT also tried pulling that apart. DFT tried only the lowest few paths, and a lower one may exist. Moves between sites, of the spectators too, are taken to be faster than the step.", "known_errors": ["Against 15 barriers of small molecules on Ru, Rh, Ir and NiAl, derived from measurements (three are those of functionals that match molecular beams, one of them RPBE), the mean absolute error was 0.41 eV (46% of the mean size) in rev-vdW-DF2, 0.50 (55%) in r²SCAN+rVV10, 0.35 (39%) in optB88-vdW and 0.16 (18%) in RPBE. On average rev-vdW-DF2 put the 7 from the gas 0.56 eV (77%) too low, the 5 splittings on the surface 0.29 eV (31%) too low and the 3 recombinations 0.28 eV (22%) too high. In rev-vdW-DF2, 29 differences between them of over 0.2 eV (0.87 on average) were 58% off, and 86% had the right sign. So rev-vdW-DF2 missed our pass mark (0.2 eV and 25%, with differences under 50% off and 85% right in sign). RPBE met it. Trends between faces are barely tested. No measured case had a halogen, a precursor or a large ligand, or was on Mo or a silicide.", "That check is of clean faces. Among spectators only two values were checked, water's binding among O on Ru and CO's barrier to burning among O on Rh (with 0.44 of a layer, against the measured 0.5), and the mean absolute error was 0.18 eV (20% of the mean size) in rev-vdW-DF2, 0.33 (37%) in r²SCAN+rVV10, 0.18 (21%) in optB88-vdW and 0.27 (30%) in RPBE. These are too few for a pass.", "A lower arrangement may exist. A fragment that is no step's reactant has seldom had such a start.", "Of 161 random states and tops on covered faces, a search twice as long from another seed found one lower by over 0.1 eV for 29 (18%), by 1.12 eV at most, and only a higher one for 25. It found one for 1 of the 2 that had none.", "In 14 random cases with no spin in the narrower cells, VASP's r²SCAN+rVV10 gave the saddles' heights over their two ends within 0.008 eV of this program's on average (1.0% of their mean size), and 0.04 eV at worst."], "outcome": "The top is a saddle that was converged on DFT's forces, with a negative curvature along its mode. DFT relaxations from its two sides gave the structures before and after it. Those could stop at 0.05 eV/Å, so either may be a shelf and no true minimum.", "top_above_the_reactants_eV": {"covered": {"r²SCAN+rVV10": 0.49, "optB88-vdW": 0.53, "RPBE": 0.69}, "clean": {"rev-vdW-DF2": 0.25, "r²SCAN+rVV10": 0.28, "optB88-vdW": 0.22, "RPBE": 0.21}}, "top_above_the_free_molecule_eV": {"covered": {"r²SCAN+rVV10": -0.87, "optB88-vdW": -0.65, "RPBE": 0.54, "signs": "differ, but only by RPBE's"}, "clean": {"rev-vdW-DF2": -1.44, "r²SCAN+rVV10": -1.65, "optB88-vdW": -1.5}}, "top_above_the_products_eV": {"covered": {"r²SCAN+rVV10": 2.17, "optB88-vdW": 1.92, "RPBE": 1.87}, "clean": {"rev-vdW-DF2": 1.75, "r²SCAN+rVV10": 1.91, "optB88-vdW": 1.72, "RPBE": 1.6}}, "reaction_energy_eV": {"covered": {"rev-vdW-DF2": -1.52, "r²SCAN+rVV10": -1.68, "optB88-vdW": -1.4, "RPBE": -1.18, "range": "0.50 eV, 35% of their mean size (0.28 eV without RPBE)", "signs": "agree"}, "clean": {"rev-vdW-DF2": -1.5, "r²SCAN+rVV10": -1.63, "optB88-vdW": -1.49, "RPBE": -1.39}}, "rise_of_the_top_from_the_clean_face_eV": {"optB88-vdW": 0.86, "RPBE": 1.0, "signs": "agree"}, "rates": {"about": "By transition-state theory, at kT/h over the highest in free energy of the top and the two sides, with no tunnelling, diffusion or count of equivalent paths. Where two fragments meet, a constant is per site, and is to be multiplied by both coverages. The adsorbate's atoms vibrate harmonically on a rigid slab, with imaginary modes and those under 50 cm⁻¹ raised to that, which understates the entropy of what is loosely bound. They leave out the layer's own vibrations and the entropy of its arrangements.", "°C": [200, 300, 400], "forward": {"rev-vdW-DF2_zero_point_change_to_the_top_eV": -0.07, "rev-vdW-DF2_prefactor_over_the_top_at_300_°C_per_s": "1.9e+12", "log10_rate_constant_per_s": {"rev-vdW-DF2": [8.0, 8.8, 9.4], "r²SCAN+rVV10": [7.7, 8.6, 9.2], "optB88-vdW": [7.3, 8.2, 8.9], "RPBE": [5.6, 6.8, 7.7], "range": [2.4, 2.0, 1.7], "range_without_RPBE": [0.7, 0.6, 0.5]}}, "backward": {"rev-vdW-DF2_zero_point_change_to_the_top_eV": 0.02, "rev-vdW-DF2_prefactor_over_the_top_at_300_°C_per_s": "6.2e+12", "log10_rate_constant_per_s": {"rev-vdW-DF2": [-8.4, -4.7, -2.1], "r²SCAN+rVV10": [-10.5, -6.4, -3.5], "optB88-vdW": [-7.9, -4.3, -1.7], "RPBE": [-7.3, -3.8, -1.3], "range": [3.2, 2.6, 2.2], "range_without_RPBE": [2.6, 2.1, 1.8]}}, "from_the_gas": {"about": "Of an ideal gas that is trapped at every collision, and then either leaves or takes this step, on 15 sites a nm². It assumes a free way to where the path begins, which may be a ready hole in the layer, so the real chance may be orders of magnitude lower.", "collisions_per_site_and_s_at_10_Pa": [12000.0, 11000.0, 10000.0], "log10_chance_per_collision_if_the_way_in_is_free": {"rev-vdW-DF2": [0.0, -0.1, -0.3], "r²SCAN+rVV10": [0.0, 0.0, 0.0], "optB88-vdW": [0.0, -0.1, -0.3], "RPBE": [-10.8, -9.7, -8.9], "range": [10.8, 9.7, 8.9], "range_without_RPBE": [0.0, 0.1, 0.3]}}}, "in_rev-vdW-DF2": {"apart": {"HCOOH*": "O to 2 Mo", "HCO*": "C to 3 Mo; O to 3 Mo", "OH*": "O to 3 Mo"}, "along_the_path": {"before": {"eV_against_the_top_on_the_structures_mesh": -0.05, "parting_C2–O4_Å": 1.52, "bonded": "O to 2 Mo (×2); C to 2 Mo"}, "top": {"eV_against_the_top_on_the_structures_mesh": 0.0, "parting_C2–O4_Å": 1.76, "bonded": "O to 2 Mo (×2); C to 2 Mo"}, "after": {"eV_against_the_top_on_the_structures_mesh": -0.3, "parting_C2–O4_Å": 2.44, "bonded": "O to 2 Mo (×2); C to 2 Mo"}}, "at_the_top": {"bonds_to_the_slab_Å": {"O1–Mo(s)": [2.23, 2.24], "C2–Mo(s)": [2.21, 2.45], "O4–Mo(s)": [2.19, 2.27]}, "own_bonds_Å": {"O1–C2": 1.31, "C2–H3": 1.1, "C2–O4": 1.76, "O4–H5": 0.98}, "bader_charge_e": -0.88, "bader_charges_e": {"O1": -1.1, "C2": 0.54, "H3": 0.1, "O4": -1.01, "H5": 0.59}, "work_function_eV": {"the_layer_alone": 5.94, "with_it": 5.71}, "wavenumbers_cm-1": "248i 167 210 243 338 363 449 510 623 930 1013 1178 1212 2959 3487", "to_the_nearest_spectators_Å": ["H5–O(l) 2.21", "O1–O(l) 2.83", "O4–O(l) 2.85"], "structure_Å": "O1 0.00 0.00 1.61; C2 0.49 1.22 1.71; H3 0.95 1.47 2.68; O4 -0.90 2.29 1.71; H5 -0.69 3.10 2.21; Mo(s) -1.37 -0.24 -0.14; Mo(s) 1.31 -0.10 -0.19; Mo(s) 0.49 2.50 -0.08; Mo(s) -2.20 2.48 -0.05; O(l) 0.89 4.16 1.08; O(l) 2.61 -0.96 1.07; O(l) -3.57 1.50 1.07"}}, "doubts": ["The barrier to getting through the layer from the gas has no estimate here, and may be what limits this step."], "run_times": ["a search for a fragment's layers with the learned potential PET-MAD (89 atoms): 1,288 s on 16 vCPUs (AMD EPYC).", "anneals by molecular dynamics, and relaxations with a learned potential, and not DFT (76 atoms): 125 s on one shared H100.", "relaxations with a learned potential, and not DFT (76 atoms): 2 s on one shared H100.", "rev-vdW-DF2 relaxation of a slab in our DFT code, 5 runs (76 atoms): 40 to 137 s each on 16 vCPUs (AMD EPYC, Intel Xeon).", "rev-vdW-DF2 single point on a slab in our DFT code, with a search for lower electronic states, 3 runs (76 to 81 atoms): 17 to 595 s each on 16 vCPUs (AMD EPYC).", "a search for a fragment's poses with the learned potential PET-MAD (69 atoms): 295 s on 16 vCPUs (AMD EPYC).", "a search for a step's saddles with the learned potential PET-MAD, 3 runs (69 to 81 atoms): 391 to 1,267 s each on 16 vCPUs (AMD EPYC, Intel Xeon).", "a search for a fragment's poses among spectators with the learned potential PET-MAD (81 atoms): 459 s on 16 vCPUs (Intel Xeon).", "rev-vdW-DF2 search for a saddle and its ends in our DFT code, with the learned potential PET-MAD choosing the steps, 3 runs (81 atoms): 777 to 9,334 s each on 16 vCPUs (AMD EPYC, Intel Xeon).", "r²SCAN+rVV10 single point on a slab in our DFT code, with a search for lower electronic states, 2 runs (76 to 81 atoms): 117 to 309 s each on 16 vCPUs (AMD EPYC, Intel Xeon).", "optB88-vdW single point on a slab in our DFT code, with a search for lower electronic states, 2 runs (76 to 81 atoms): 35 to 57 s each on 16 vCPUs (AMD EPYC).", "RPBE single point on a slab in our DFT code, with a search for lower electronic states, 2 runs (76 to 81 atoms): 31 to 53 s each on 16 vCPUs (AMD EPYC).", "rev-vdW-DF2 force constants of an adsorbate by finite differences in our DFT code (81 atoms): 850 s on 16 vCPUs (Intel Xeon)."]}